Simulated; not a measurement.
{"formula": "Hf2RuPdBi2", "space_group": "I-42d", "property": "self-trapping of a carrier as a small polaron", "of": {"carrier": "electron"}, "method": {"name": "r²SCAN supercell at one k-point, searched from several distortions in PBEsol, with the carrier's self-interaction avoided by taking its energy from an orbital of the distorted, neutral cell and its forces from a run with a twentieth of it", "program": "VASP 6.6.1, with our DFT code for the permittivities", "known_error": "In 34 cases in oxides and halides, of which only three were free holes, it agreed with measurement on whether a carrier traps itself."}, "notes": ["A starting distortion around a single atom was calculated for Hf, Ru and Pd, and for no other element.", "The values leave out spin–orbit coupling.", "The remaining notes are on the crystal's structure and ground state.", "Without spin–orbit coupling, the gap in r²SCAN of a compound of Pb, Bi or Po can be far wider than the real one, as it is in PbTe and Bi₂Te₃."], "values": {"trapping_energy_eV": 0.0}, "structure": {"cell": {"a": 6.424, "c": 12.797}, "sites": [["Hf", "8d", 0.2403, 0.25, 0.125], ["Ru", "4a", 0, 0, 0], ["Pd", "4b", 0, 0, 0.5], ["Bi", "8d", 0.7517, 0.25, 0.125]], "relaxed_in": "r²SCAN", "starting_structure": "a calculated one from the Open Quantum Materials Database"}, "ground_state": {"method": "r²SCAN", "program": "our DFT code", "energy_above_hull_meV_per_atom": 31, "magnetic_order": "none"}, "notes_on_the_results": {"notes": ["The supercell has 60 atoms, and its images lie 12.0 Å apart. In that cell, at one mean-value k-point, away from Γ, VASP relaxed three starting distortions with PBEsol, in which none bound the electron, and then the likeliest of them with r²SCAN. In r²SCAN, at that k-point, the undistorted cell's lowest empty orbital is 38% on Hf, 28% on Bi, 19% on Ru and 14% on Pd, counting only what lies within spheres about the atoms, which would miss much of it if it is s-like.", "No self-trapped electron was found. From the likeliest starting structure it spread too far to count as localised in both functionals, even when the forces that it exerts on the atoms were artificially increased. So the trapping energy is given as 0. A large polaron, wider than the cell, isn't ruled out."]}, "run_times": {"this_property": ["Our DFT code, r²SCAN single point (12 atoms, 32 k-points): 10 s on 4 vCPUs (AMD EPYC).", "Our DFT code, r²SCAN DFPT permittivity and Born charges with their ground state (12 atoms, 32 k-points): 19 min on 4 vCPUs (AMD EPYC).", "Our DFT code, r²SCAN DFPT Γ-point phonons with their ground state (12 atoms, 32 k-points): 15 min on 16 vCPUs (AMD EPYC)."]}}